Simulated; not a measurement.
{"formula": "Y2Se2S", "space_group": "Immm", "property": "relaxed structure and formation energy", "method": {"name": "r²SCAN+rVV10", "program": "dft"}, "notes": ["A learned potential took the relaxation's first steps, and DFT finished it. No distortion of lower symmetry was looked for, except any that an order of spins or orbitals brings, so the crystal may be unstable against one.", "The hull is built from a list of measured and predicted phases of these elements, in the same method. Most of those were relaxed by a learned potential and then loosely by DFT, which in a few left the potential's cell as it was.", "In our tests the cohesive energies of 22 transition metals missed by 0.4 eV per atom on average, and a compound carries its elements' errors in proportion.", "The formation energy is relative to hcp Y (ferromagnetic in r²SCAN+rVV10, unlike the real metal; the moments lower that metal by about 40 meV per Y atom), trigonal Se and orthorhombic S₈.", "The gap in r²SCAN+rVV10 is typically 20 to 30% too narrow, by our tests."], "structure": {"cell": {"a": 3.971, "b": 5.656, "c": 12.222}, "sites": [["Y", "4i", 0, 0, 0.1567], ["Se", "4j", 0.5, 0, 0.3223], ["S", "2b", 0, 0.5, 0.5]], "relaxed_in": "r²SCAN+rVV10", "before_relaxation": {"source": "a calculated one, made by putting other elements into a structure from the Materials Project or the Crystallography Open Database and relaxing it with the learned potential PET-OMat", "space_group": "Immm", "cell": {"a": 3.992, "b": 5.694, "c": 12.39}, "sites": [["Y", "4i", 0, 0, 0.1557], ["Se", "4j", 0.5, 0, 0.3193], ["S", "2b", 0, 0.5, 0.5]]}}, "values": {"formation_energy_eV_per_atom": -2.238, "energy_above_hull_meV_per_atom": 37, "cohesive_energy_eV_per_atom": 5.67, "band_gap_eV": 1.4, "gap_is_direct": false, "least_direct_gap_eV": 1.86, "density_g_per_cm3": 4.45, "volume_Å3_per_atom": 27.45, "magnetic_order": "none", "dimensions_of_bonding": 3, "is_polar": false, "nearest_neighbours_Å": {"Y–S": 2.76, "Y–Se": 2.84}, "neighbours": {"Y": "2 S at 2.76 Å and 4 Se at 2.84 Å [YS₂Se₄ octahedron, angles 86 to 94°]", "Se": "4 Y at 2.84 Å", "S": "4 Y at 2.76 Å"}, "shortest_distances_of_other_pairs_Å": {"Y–Y": 3.83}, "lowest_mixture_of_other_formulas": [{"formula": "Y2Se3", "space_group": "Fddd", "share_of_atoms": 0.667, "formation_energy_eV_per_atom": -2.192, "structure_is_from": "the Materials Project"}, {"formula": "Y2S3", "space_group": "Pnma", "share_of_atoms": 0.333, "formation_energy_eV_per_atom": -2.427, "structure_is_from": "the Materials Project"}], "energy_above_that_mixture_meV_per_atom": 32}, "notes_on_the_results": {"notes": ["Through its 4 Se and 2 S, Y shares edges with 7 Y, and corners with 4 Y (Y–S/Se–Y 170 to 180°).", "The crystal lies 37 meV per atom above another structure of this formula, one built by analogy with a form of Sm₂Se₂S, in space group Cmcm. That structure has a formation energy of −2.275 eV per atom and 24.5 Å³ per atom, and is listed with 10 atoms in its primitive cell. On its own mesh of k-points, that structure's gap is 0.9 eV in r²SCAN+rVV10 (a full calculation, which looks between those k-points, may find it up to 1 eV narrower, or closed).", "The Y₂S₃ in the mixture lies 10 meV per atom below a measured form, which is in space group P2_1/m (COD 4030479).", "No moments survive from a start with parallel spins.", "The band gap is indirect, from Γ to the zone-boundary point k = (0, 0, 1). The least direct gap lies at the zone-boundary point k = (0, 0, 1). Here k is in the reciprocal axes of the conventional cell."], "on_the_method": {"known_error": "On compounds with a large volume per atom in our tests, it missed measured formation enthalpies by 0.06 eV per atom and volumes by 1.7% on average. Its competing phases and elements may have used any of our builds. Put on one zero, their energies agreed within 0.13 meV per atom in nine of ten, but about one magnetic run in fifty ended in another state."}}, "run_times": {"relaxation_and_ground_state": ["The learned potential PET-MAD, first guess at the structure, which DFT may not use (5 atoms): 15 s on 4 vCPUs (AMD EPYC).", "r²SCAN+rVV10 single point, 2 runs (5 atoms): 8 s (64 k-points, spin-polarised) and 10 s (320 k-points) on 4 vCPUs (AMD EPYC).", "r²SCAN+rVV10 relaxation (5 atoms, 64 k-points, 4 steps): 7 s on 4 vCPUs (AMD EPYC).", "r²SCAN+rVV10 single point with band energies, 2 runs (5 atoms, 64 k-points): 7 s (bands at 8 k-points) and 11 s (bands at 96 k-points) on 4 vCPUs (AMD EPYC).", "Together these used 3.9 vCPU-minutes."]}}